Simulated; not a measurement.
{"material": "amorphous Ta₀.₈La₀.₂O₁.₉₇N₀.₂₂ on monolayer WSe₂", "family": "amorphous insulators on monolayer channels", "design": {"channel": "WSe2", "host": "Ta", "guest": "La", "share": 0.2, "nitrogen": 0.1}, "what": "one periodic stack of amorphous Ta₀.₈La₀.₂O₁.₉₇N₀.₂₂ and monolayer WSe₂, with two interfaces", "formula": "La7Ta29W12H8N8O75Se24", "method": "A stack is periodic, with one perfect trigonal prismatic sheet of 12 formula units between the two faces of a film of the insulator. The film was melted and quenched alone by the learned potential PET-MAD, with every mass set to 25 u, and four hydrogens on each face, which extra anions balance (two H₂O in an oxide). Restraints kept it within 21 Å, the anions apart, and each hydrogen on an anion near its face. That potential, with D3's dispersion, laid the sheet on the film and set the stack's height. Then r²SCAN+rVV10 relaxed its atoms for up to about eight steps at Γ, and r²SCAN at one other k-point lined up the sheet and the film's middle by the potentials at their atoms. The insulator's edges are medians over 6 cells of the glass alone, which PET-MAD quenched and r²SCAN relaxed. They are from PBE0 with 1/ε∞ of exact exchange, in one snapshot of PET-MAD's zero-point and 300 K vibrations. The sheet is cut from the 2H crystal, as r²SCAN+rVV10 relaxes that. Its edges are the free sheet's in HSE06, each moved as spin–orbit coupling moves r²SCAN's. The code is our DFT code, but for the crystal, the spin–orbit shifts and the glass's ε∞, which are VASP's.", "check_against_measurements": {"summary": "This method failed its check, against 20 barriers for holes by photoemission on MoS₂ and WS₂ of one or more layers. A change of insulator was 1.31 eV off (root mean square), where 0.5 was allowed and predicting no change gives 1.28. The values were 1.0 eV off, and the worst, one each of TiO₂ and ZnO, 2.5 eV. Three changes of channel on silica were 0.95 eV off, against 0.57. Six conduction edges by internal photoemission were from 0.4 eV too low to 1.4 eV too high. These figures are from before hydrogen was tethered to the anions in the melt. The channel's gap, which the barrier for electrons subtracts, is unchecked, as are the density, the permittivity and the bonds.", "properties": {}}, "caveats": ["The barriers rest on the dipoles of the film's faces, which the potential and the assumed amount of hydrogen set, and the standard errors leave that out. The potential feels no long-range field, and nothing keeps a film unpolarised. So a stack's barriers are for the film's middle, between faces whose own can differ by 2 eV. An insulator that is grown on a sheet may meet it quite differently, and its screening of the sheet's gap isn't included.", "A stack has a gap if r²SCAN gives it over 0.3 eV at its one k-point. The others are averaged in, and the mean is unsound if they are the majority.", "By our own rule, a cell is partly crystallised if its cations' strongest Bragg peak is over half a perfect crystal's. Glassy ones have 0.15 to 0.4 of it, and some lie between.", "The hybrid's gaps of these glasses can miss those of real films by about 2 eV either way. Silica's is 9.9 eV against a measured 8.9 (Afanas'ev and Stesmans, 2000).", "The quick quench leaves defects in some films, such as molecules of water, or silicon with under four anions."], "this_stack": {"electron_barrier_ev": 0.773, "hole_barrier_ev": 2.364, "r2scan_gap_at_one_k_point_ev": 2.194}, "mean_of_all_stacks": {"electron_barrier_ev": 0.647, "hole_barrier_ev": 2.483, "percent_with_a_gap": 100.0}, "partly_crystallised": false, "strongest_bragg_peak_of_the_cations": 0.233, "closest_pair_across_without_hydrogen": {"atoms": "Se–O", "angstrom": 2.93}, "hydrogens_on_no_anion": 0, "oxygens_with_two_or_more_hydrogens": 1, "quench_ps": 13.8, "structure_from_learned_potential": {"lattice_angstrom": [[11.424, 0.0, 0.0], [-5.712, 9.894, 0.0], [0.0, 0.0, 27.95]], "sites_fractional": [["W", 0.1882, 0.6794, 0.0568], ["Se", 0.8552, 0.3465, 0.9985], ["Se", 0.8552, 0.3459, 0.1166], ["W", 0.3543, 0.0122, 0.0571], ["Se", 0.0213, 0.6791, 0.9975], ["Se", 0.0223, 0.6804, 0.1164], ["W", 0.1878, 0.1792, 0.0568], ["Se", 0.8554, 0.8463, 0.9969], ["Se", 0.8554, 0.8465, 0.1163], ["W", 0.3538, 0.511, 0.0564], ["Se", 0.0217, 0.1793, 0.9971], ["Se", 0.0212, 0.1788, 0.1163], ["W", 0.5219, 0.8472, 0.0564], ["Se", 0.1881, 0.5124, 0.9973], ["Se", 0.1887, 0.5129, 0.1161], ["W", 0.5215, 0.3461, 0.0572], ["Se", 0.1885, 0.0128, 0.9971], ["Se", 0.1878, 0.0126, 0.1163], ["W", 0.6903, 0.6796, 0.0566], ["Se", 0.3554, 0.3454, 0.9973], ["Se", 0.3543, 0.3459, 0.1163], ["W", 0.8549, 0.0126, 0.0567], ["Se", 0.5218, 0.6792, 0.9974], ["Se", 0.5223, 0.6787, 0.1145], ["W", 0.6879, 0.1785, 0.0574], ["Se", 0.3548, 0.8461, 0.9973], ["Se", 0.355, 0.8459, 0.116], ["W", 0.8553, 0.5136, 0.0574], ["Se", 0.5212, 0.1789, 0.9984], ["Se", 0.521, 0.179, 0.1167], ["W", 0.0215, 0.8463, 0.0567], ["Se", 0.6889, 0.5122, 0.9979], ["Se", 0.6883, 0.5129, 0.1166], ["W", 0.0221, 0.3455, 0.057], ["Se", 0.6886, 0.0136, 0.9972], ["Se", 0.6879, 0.0118, 0.1164], ["O", 0.5246, 0.8827, 0.8885], ["O", 0.5206, 0.3895, 0.3097], ["O", 0.6974, 0.9006, 0.6181], ["O", 0.4149, 0.6001, 0.5642], ["O", 0.4605, 0.6884, 0.342], ["Ta", 0.0253, 0.585, 0.5111], ["Ta", 0.8168, 0.0265, 0.3795], ["La", 0.7091, 0.4969, 0.4694], ["O", 0.0977, 0.6221, 0.3733], ["O", 0.7137, 0.3639, 0.6089], ["N", 0.4079, 0.8458, 0.5368], ["Ta", 0.8509, 0.2011, 0.733], ["O", 0.1666, 0.7522, 0.4756], ["O", 0.8899, 0.4385, 0.4804], ["O", 0.3828, 0.407, 0.7468], ["Ta", 0.8562, 0.9515, 0.6484], ["O", 0.036, 0.4205, 0.6309], ["O", 0.1069, 0.902, 0.7749], ["Ta", 0.7034, 0.509, 0.7681], ["O", 0.1896, 0.3521, 0.5871], ["O", 0.0427, 0.9591, 0.8768], ["O", 0.8875, 0.8781, 0.4723], ["O", 0.6241, 0.4324, 0.7089], ["Ta", 0.2786, 0.648, 0.3726], ["O", 0.6029, 0.8537, 0.7999], ["O", 0.6991, 0.0875, 0.5361], ["O", 0.3411, 0.8588, 0.716], ["O", 0.6427, 0.1062, 0.7452], ["O", 0.9483, 0.5453, 0.5762], ["O", 0.4175, 0.019, 0.4625], ["O", 0.6086, 0.6471, 0.4512], ["O", 0.6, 0.7134, 0.2707], ["N", 0.2922, 0.7209, 0.6311], ["O", 0.8004, 0.0182, 0.7129], ["Ta", 0.7014, 0.8305, 0.4642], ["Ta", 0.1348, 0.3054, 0.6523], ["O", 0.9906, 0.1604, 0.3552], ["O", 0.9225, 0.6653, 0.4307], ["O", 0.5164, 0.9742, 0.6171], ["Ta", 0.0356, 0.8494, 0.4676], ["Ta", 0.3662, 0.8201, 0.4611], ["La", 0.6313, 0.6184, 0.3478], ["O", 0.8668, 0.2211, 0.7973], ["Ta", 0.7003, 0.8217, 0.7449], ["O", 0.9597, 0.6266, 0.6607], ["N", 0.319, 0.6399, 0.439], ["O", 0.8238, 0.0565, 0.4441], ["O", 0.4675, 0.3901, 0.6333], ["O", 0.553, 0.4186, 0.4033], ["Ta", 0.4626, 0.2763, 0.3597], ["O", 0.1556, 0.326, 0.4454], ["O", 0.2327, 0.2274, 0.6736], ["O", 0.408, 0.7097, 0.2122], ["O", 0.4354, 0.0189, 0.8082], ["O", 0.8299, 0.332, 0.6953], ["O", 0.1394, 0.8371, 0.3145], ["O", 0.0802, 0.8985, 0.4002], ["O", 0.657, 0.6486, 0.7647], ["O", 0.7613, 0.634, 0.6124], ["La", 0.2146, 0.4037, 0.7899], ["Ta", 0.8914, 0.4465, 0.6407], ["N", 0.6764, 0.0513, 0.3624], ["O", 0.3714, 0.0732, 0.5681], ["O", 0.1849, 0.0003, 0.4926], ["O", 0.5584, 0.6287, 0.8795], ["Ta", 0.0135, 0.7303, 0.3667], ["Ta", 0.5306, 0.4456, 0.8608], ["N", 0.9519, 0.7165, 0.5245], ["O", 0.3709, 0.0807, 0.3248], ["Ta", 0.4381, 0.7476, 0.2783], ["O", 0.8506, 0.6612, 0.3357], ["O", 0.6663, 0.82, 0.5297], ["Ta", 0.3445, 0.6776, 0.6925], ["Ta", 0.4525, 0.0326, 0.7426], ["O", 0.0396, 0.2905, 0.7171], ["Ta", 0.6238, 0.463, 0.5982], ["La", 0.3639, 0.4776, 0.4935], ["N", 0.2874, 0.5026, 0.6643], ["O", 0.5354, 0.7606, 0.7092], ["O", 0.3257, 0.6261, 0.8323], ["O", 0.7501, 0.8415, 0.3855], ["Ta", 0.491, 0.006, 0.3489], ["Ta", 0.4192, 0.3175, 0.6998], ["O", 0.2222, 0.4546, 0.3549], ["N", 0.3719, 0.856, 0.3863], ["O", 0.5758, 0.2593, 0.4938], ["O", 0.2064, 0.6009, 0.7387], ["Ta", 0.4974, 0.7385, 0.8516], ["O", 0.1129, 0.1625, 0.7958], ["Ta", 0.3414, 0.8936, 0.5915], ["O", 0.4946, 0.9319, 0.2868], ["O", 0.2617, 0.6736, 0.2968], ["Ta", 0.3816, 0.1352, 0.5051], ["O", 0.5386, 0.3523, 0.9108], ["Ta", 0.0339, 0.9861, 0.81], ["O", 0.6882, 0.2528, 0.8972], ["Ta", 0.1575, 0.29, 0.3836], ["O", 0.3463, 0.2727, 0.4939], ["O", 0.5837, 0.4833, 0.5364], ["O", 0.5659, 0.8884, 0.4566], ["O", 0.7359, 0.5818, 0.8414], ["O", 0.5831, 0.3634, 0.8079], ["O", 0.8821, 0.5608, 0.7631], ["O", 0.9477, 0.8918, 0.6081], ["La", 0.6417, 0.0792, 0.8378], ["Ta", 0.6025, 0.9262, 0.564], ["La", 0.6702, 0.1477, 0.4581], ["O", 0.2801, 0.2289, 0.3753], ["O", 0.8239, 0.8195, 0.6973], ["O", 0.9648, 0.1366, 0.6376], ["La", 0.0895, 0.7218, 0.7335], ["O", 0.1482, 0.8339, 0.6004], ["Ta", 0.96, 0.7331, 0.5932], ["N", 0.4066, 0.1543, 0.7179], ["O", 0.3526, 0.3817, 0.8472], ["O", 0.1575, 0.5484, 0.5364], ["O", 0.8517, 0.9051, 0.7939], ["Ta", 0.2581, 0.5513, 0.5956], ["O", 0.5631, 0.1894, 0.3801], ["H", 0.174, 0.7908, 0.2951], ["H", 0.2764, 0.0078, 0.319], ["H", 0.4461, 0.6829, 0.1863], ["H", 0.6364, 0.7134, 0.2397], ["H", 0.1089, 0.0039, 0.9015], ["H", 0.7674, 0.6755, 0.848], ["H", 0.7595, 0.292, 0.9209], ["H", 0.6272, 0.2946, 0.9036]]}, "structure_after_r2scan": {"lattice_angstrom": [[11.424, 0.0, 0.0], [-5.712, 9.894, 0.0], [0.0, 0.0, 27.95]], "sites_fractional": [["W", 0.1783, 0.691, 0.0558], ["Se", 0.8444, 0.3578, 0.9975], ["Se", 0.8449, 0.3577, 0.1158], ["W", 0.3442, 0.0234, 0.0561], ["Se", 0.0111, 0.6907, 0.9962], ["Se", 0.0121, 0.6917, 0.1158], ["W", 0.1781, 0.191, 0.056], ["Se", 0.8447, 0.8577, 0.9959], ["Se", 0.8454, 0.858, 0.1158], ["W", 0.3434, 0.5227, 0.0559], ["Se", 0.0112, 0.191, 0.9963], ["Se", 0.0114, 0.1907, 0.1158], ["W", 0.5108, 0.8583, 0.0559], ["Se", 0.1781, 0.524, 0.996], ["Se", 0.1785, 0.5248, 0.116], ["W", 0.5116, 0.3581, 0.0563], ["Se", 0.1781, 0.0243, 0.9961], ["Se", 0.1778, 0.0241, 0.1156], ["W", 0.6798, 0.6912, 0.0561], ["Se", 0.3452, 0.3574, 0.9962], ["Se", 0.3442, 0.357, 0.1159], ["W", 0.8442, 0.0239, 0.056], ["Se", 0.5115, 0.6909, 0.9966], ["Se", 0.5115, 0.69, 0.1146], ["W", 0.677, 0.1899, 0.0565], ["Se", 0.3447, 0.8575, 0.9958], ["Se", 0.3438, 0.8576, 0.1156], ["W", 0.8445, 0.5253, 0.0564], ["Se", 0.5103, 0.1904, 0.9972], ["Se", 0.5105, 0.1903, 0.1161], ["W", 0.0112, 0.8576, 0.0558], ["Se", 0.6782, 0.5247, 0.9965], ["Se", 0.6782, 0.5246, 0.1163], ["W", 0.0123, 0.3579, 0.0563], ["Se", 0.6776, 0.0245, 0.9962], ["Se", 0.6776, 0.0234, 0.1161], ["O", 0.5105, 0.8713, 0.8837], ["O", 0.5375, 0.4117, 0.3138], ["O", 0.6875, 0.8782, 0.6257], ["O", 0.4061, 0.5798, 0.5577], ["O", 0.4759, 0.7185, 0.3445], ["Ta", 0.0205, 0.585, 0.5097], ["Ta", 0.8228, 0.0454, 0.3855], ["La", 0.7128, 0.488, 0.4549], ["O", 0.1053, 0.6081, 0.3804], ["O", 0.7154, 0.3594, 0.6012], ["N", 0.4167, 0.8475, 0.543], ["Ta", 0.8504, 0.1871, 0.7299], ["O", 0.1902, 0.765, 0.4795], ["O", 0.8737, 0.4212, 0.4863], ["O", 0.3749, 0.3719, 0.7416], ["Ta", 0.8537, 0.9378, 0.6526], ["O", 0.0308, 0.4084, 0.6267], ["O", 0.1022, 0.8983, 0.7666], ["Ta", 0.6999, 0.4935, 0.766], ["O", 0.1727, 0.3312, 0.5832], ["O", 0.0451, 0.9274, 0.872], ["O", 0.9062, 0.8791, 0.4742], ["O", 0.6249, 0.4231, 0.7059], ["Ta", 0.2971, 0.6656, 0.3765], ["O", 0.5994, 0.8447, 0.7983], ["O", 0.7107, 0.0788, 0.5482], ["O", 0.3323, 0.8407, 0.7039], ["O", 0.6409, 0.0831, 0.7346], ["O", 0.9534, 0.5497, 0.5754], ["O", 0.445, 0.0283, 0.4683], ["O", 0.6423, 0.6723, 0.4441], ["O", 0.5955, 0.7232, 0.2707], ["N", 0.2906, 0.6967, 0.6251], ["O", 0.8102, 0.001, 0.7179], ["Ta", 0.7213, 0.8415, 0.4732], ["Ta", 0.1303, 0.2892, 0.649], ["O", 0.9828, 0.1929, 0.358], ["O", 0.954, 0.6511, 0.4467], ["O", 0.517, 0.9646, 0.6254], ["Ta", 0.0583, 0.8566, 0.4716], ["Ta", 0.3809, 0.8292, 0.4677], ["La", 0.6305, 0.6386, 0.3497], ["O", 0.8503, 0.2119, 0.7935], ["Ta", 0.6927, 0.7996, 0.7461], ["O", 0.9557, 0.6091, 0.6618], ["N", 0.3418, 0.6528, 0.4407], ["O", 0.837, 0.0497, 0.4515], ["O", 0.4818, 0.3958, 0.6246], ["O", 0.4992, 0.4215, 0.4091], ["Ta", 0.4555, 0.2911, 0.3607], ["O", 0.1784, 0.3304, 0.4411], ["O", 0.2339, 0.2128, 0.6641], ["O", 0.4418, 0.7811, 0.2146], ["O", 0.4252, 0.0104, 0.7922], ["O", 0.8263, 0.3148, 0.6907], ["O", 0.0871, 0.7682, 0.3118], ["O", 0.0778, 0.8738, 0.4009], ["O", 0.6379, 0.6232, 0.7652], ["O", 0.7701, 0.6305, 0.6102], ["La", 0.2185, 0.385, 0.7871], ["Ta", 0.8861, 0.4324, 0.6372], ["N", 0.6795, 0.0777, 0.3827], ["O", 0.3669, 0.057, 0.5695], ["O", 0.2098, 0.0223, 0.4829], ["O", 0.5595, 0.6198, 0.8783], ["Ta", 0.0084, 0.7026, 0.373], ["Ta", 0.5379, 0.438, 0.8598], ["N", 0.9989, 0.7493, 0.5324], ["O", 0.3768, 0.0937, 0.33], ["Ta", 0.4563, 0.7867, 0.2818], ["O", 0.8233, 0.6162, 0.3614], ["O", 0.6786, 0.8116, 0.537], ["Ta", 0.3406, 0.6568, 0.688], ["Ta", 0.4539, 0.0174, 0.7271], ["O", 0.0412, 0.2795, 0.7159], ["Ta", 0.6367, 0.4679, 0.5882], ["La", 0.3872, 0.4771, 0.4856], ["N", 0.282, 0.4821, 0.6599], ["O", 0.5279, 0.7403, 0.7089], ["O", 0.3258, 0.6101, 0.8291], ["O", 0.7688, 0.869, 0.372], ["Ta", 0.5009, 0.0301, 0.3608], ["Ta", 0.4242, 0.3086, 0.6892], ["O", 0.25, 0.4783, 0.3524], ["N", 0.3739, 0.8679, 0.392], ["O", 0.581, 0.2687, 0.4971], ["O", 0.2079, 0.5878, 0.7357], ["Ta", 0.4944, 0.7264, 0.8499], ["O", 0.0915, 0.1446, 0.7981], ["Ta", 0.3441, 0.8846, 0.6002], ["O", 0.522, 0.9693, 0.2988], ["O", 0.2783, 0.7066, 0.2993], ["Ta", 0.3912, 0.1386, 0.5103], ["O", 0.5496, 0.3491, 0.9104], ["Ta", 0.0255, 0.9664, 0.8076], ["O", 0.6868, 0.2342, 0.8948], ["Ta", 0.1641, 0.3072, 0.3781], ["O", 0.3528, 0.2762, 0.5126], ["O", 0.6193, 0.5094, 0.5249], ["O", 0.582, 0.892, 0.4659], ["O", 0.7388, 0.5737, 0.8393], ["O", 0.5888, 0.349, 0.8074], ["O", 0.8804, 0.5509, 0.7616], ["O", 0.9549, 0.8898, 0.6122], ["La", 0.62, 0.0664, 0.8296], ["Ta", 0.603, 0.913, 0.5711], ["La", 0.6953, 0.1601, 0.4737], ["O", 0.2614, 0.2221, 0.3615], ["O", 0.8144, 0.795, 0.6983], ["O", 0.9495, 0.1237, 0.6401], ["La", 0.0904, 0.7105, 0.7324], ["O", 0.1586, 0.8364, 0.6205], ["Ta", 0.9766, 0.7365, 0.6006], ["N", 0.4212, 0.1457, 0.6993], ["O", 0.3595, 0.3701, 0.8445], ["O", 0.1513, 0.5414, 0.5309], ["O", 0.8395, 0.8699, 0.7962], ["Ta", 0.2472, 0.5289, 0.5887], ["O", 0.5643, 0.2219, 0.3868], ["H", 0.1546, 0.7421, 0.302], ["H", 0.2794, 0.0383, 0.3309], ["H", 0.4557, 0.7362, 0.1876], ["H", 0.6244, 0.7234, 0.2384], ["H", 0.1019, 0.9797, 0.8982], ["H", 0.7651, 0.6671, 0.8446], ["H", 0.7736, 0.2866, 0.9102], ["H", 0.634, 0.283, 0.9026]]}, "definitions": "The barrier for holes is the channel's valence edge less the insulator's, and that for electrons is the insulator's conduction edge less the channel's. By our own rule, the glass's valence edge passes over one filled level for every 20 anions, which in oxides usually puts it 0.2 to 0.7 eV under the highest, and with nitrogen can put it further. Its conduction edge passes over up to as many empty levels that are spread over fewer than ten atoms.", "run_times": ["r²SCAN and HSE06 on the channel in our DFT code, 2 runs (3 to 12 atoms): 24 to 45 s each on 16 vCPUs (AMD EPYC, Intel Xeon).", "melt, quench and vibrations of the glass with PET-MAD, 6 runs (96 atoms): 2,032 to 2,554 s each on 4 vCPUs (AMD EPYC).", "r²SCAN relaxation of the glass in our DFT code, 6 runs (96 atoms): 201 to 747 s each on 16 vCPUs (AMD EPYC, Intel Xeon).", "levels of the glass in our DFT code, once with HSE06 and twice with dielectric-dependent PBE0, 6 runs (96 atoms): 239 to 379 s each on 16 vCPUs (AMD EPYC, Intel Xeon).", "melt and quench of the film with PET-MAD, 16 runs (127 atoms): 1,803 to 2,802 s each on 4 vCPUs (AMD EPYC).", "relaxation of the sheet on the film with PET-MAD and D3, 16 runs (163 atoms): 360 to 1,049 s each on 4 vCPUs (AMD EPYC).", "r²SCAN+rVV10 relaxation of the stack in our DFT code, 16 runs (163 atoms): 88 to 225 s each on 16 vCPUs (AMD EPYC, Intel Xeon)."]}